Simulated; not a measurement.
{"formula": "Fe3Ni3Rh2", "space_group": "Pmmm", "property": "electric field gradients and quadrupole couplings", "method": {"name": "r²SCAN", "program": "our DFT code", "known_error": "In our tests on 74 crystals, none a known magnet or with a U, 83 quadrupole couplings lay typically 10% from the measured ones, but small ones can be far off, and in four salts with nearly degenerate d orbitals Fe's Mössbauer splittings were mostly 1.6 to 3 times too large."}, "notes": ["The gradients are for atoms at rest. Vzz is the tensor's principal value of largest size. A coupling is the size of eQVzz/h, for the isotope's tabulated quadrupole moment Q (Stone, IAEA, INDC(NDS)-0833, 2021). A site's number counts its element's sites in the structure's order.", "The gradients are those of the magnetic state, whose order, uneven filling of the orbitals or slight distortion can give a site a gradient or an asymmetry that the structure's symmetry forbids. Where it makes a site's atoms differ, the largest is given. An NQR line leaves out the hyperfine field of that order, which would split it.", "The remaining notes are on the crystal's structure and ground state.", "r²SCAN puts the magnetic metals Cr, Fe and Co too low in energy beside many of their compounds, so one that has been made can seem unstable, most of all where that element is among its competing phases.", "r²SCAN can give a metal moments that are too large, or that the real one lacks, and can choose the wrong order."], "caution": "Some of these results are doubtful; see the notes after them.", "structure": {"cell": {"a": 3.66, "b": 3.723, "c": 7.112}, "sites": [["Fe", "1a", 0, 0, 0], ["Fe", "1c", 0, 0, 0.5], ["Fe", "1f", 0.5, 0.5, 0], ["Ni", "1h", 0.5, 0.5, 0.5], ["Ni", "2r", 0, 0.5, 0.2557], ["Rh", "2s", 0.5, 0, 0.2519]], "relaxed_in": "r²SCAN", "starting_structure": "a calculated one from the Alexandria database"}, "values": {"sites": {"Fe1": {"Vzz_1e21_V_per_m2": -2.62, "asymmetry": 0.37}, "Fe2": {"Vzz_1e21_V_per_m2": 2.57, "asymmetry": 0.36}, "Fe3": {"Vzz_1e21_V_per_m2": -2.71, "asymmetry": 0.9}, "Ni1": {"Vzz_1e21_V_per_m2": 2.67, "asymmetry": 0.58, "Vzz_axis": "along a", "isotope": "61Ni", "quadrupole_coupling_size_MHz": 10.5, "highest_NQR_line_MHz": 5.52}, "Ni2": {"Vzz_1e21_V_per_m2": 2.66, "asymmetry": 0.16, "Vzz_axis": "along c", "isotope": "61Ni", "quadrupole_coupling_size_MHz": 10.4, "highest_NQR_line_MHz": 5.23}, "Rh": {"Vzz_1e21_V_per_m2": 1.13, "asymmetry": 0.46}}}, "ground_state": {"method": "r²SCAN", "program": "our DFT code", "energy_above_hull_meV_per_atom": 77, "magnetic_order": "ferromagnetic"}, "notes_on_the_results": {"notes": ["By Löwdin's projections, Ni1's d orbitals hold 8.75 electrons, and dxy + dx²−y² − (dxz + dyz)/2 − dz² is +0.02, with z along the axis of Vzz; Ni2's d orbitals hold 8.79 electrons, and dxy + dx²−y² − (dxz + dyz)/2 − dz² is +0.01, with z along the axis of Vzz. These counts move charge from anions to cations, so they compare only between sites with like neighbours, and to about 0.03 electron. A positive imbalance makes Vzz more positive, but uneven p orbitals, which aren't counted, often outweigh it.", "The gradient at Ni1 and Ni2 is less sure than the known error says. In our repeats of gradients over 0.3 × 10²¹ V/m² that passed our other checks, our DFT code's and VASP's sizes differed by over a quarter at 17 of 48 sites of Ni and 12 of 44 of Ir, against 4% of all others.", "At Fe1, Fe2, Fe3 and Rh, a coarser mesh of k-points may change the gradient by up to a quarter, or by 0.04 × 10²¹ V/m² where it is small.", "Where the asymmetry is near 1, Vzz's sign and axis say little.", "The remaining notes are on the crystal's structure and ground state.", "The ground state leaves out spin–orbit coupling, which is strong on Rh, and can change or remove the moments, and with them the order and any gap."]}, "run_times": {"this_property": ["Our DFT code, r²SCAN single point with electric field gradients, 2 runs (8 atoms, spin-polarised): 71 s (1,960 k-points) and 1.9 min (3,872 k-points) on 16 vCPUs (AMD EPYC).", "Our DFT code, r²SCAN single point (8 atoms, 900 k-points, spin-polarised): 44 s on 16 vCPUs (AMD EPYC).", "Together these used 62 vCPU-minutes."]}}